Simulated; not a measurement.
{"formula": "NbPdAu", "space_group": "I4mm", "property": "Mössbauer parameters", "of": {"nucleus": "197Au"}, "method": {"name": "r²SCAN", "program": "dft", "known_error": "Those of linear gold(I) were 11 to 38% too small, and those of square-planar gold(III) up to 1.9 mm/s off, most of all where the measured one is near zero."}, "notes": ["Spin–orbit coupling is left out, which can move the gradients at and beside Au. In our tests it moved some heavy elements' by next to nothing, and Bi's in Bi₂Se₃ by over half.", "The line was fitted to shifts from −1.47 to +2.45 mm/s, so one outside that range may be further off."], "caution": "The crystal's structure or ground state is in some doubt; see the notes after the results.", "values": {"sites": {"Au": {"isomer_shift_mm_per_s": null, "quadrupole_splitting_mm_per_s": -0.3, "Vzz_1e21_V_per_m2": -2.86, "asymmetry": 0, "Vzz_axis": "along c"}}}, "structure": {"cell": {"a": 2.855, "c": 12.171}, "sites": [["Nb", "2a", 0, 0, 0], ["Pd", "2a", 0, 0, 0.342], ["Au", "2a", 0, 0, 0.6709]], "relaxed_in": "r²SCAN", "starting_structure": "a calculated one from the Alexandria database"}, "ground_state": {"method": "r²SCAN", "program": "dft", "energy_above_hull_meV_per_atom": 88, "magnetic_order": "none"}, "notes_on_the_results": {"notes": ["The parameters are for atoms at rest. Velocities are for the γ ray of 77.3 keV. The splitting has the sign of eQVzz, for the ground level's tabulated quadrupole moment Q of +547 mb (Stone, IAEA, INDC(NDS)-0833, 2021).", "At Au the isomer shift comes out as +2.90 mm/s.", "By Löwdin's projections in the DFT code, Au's d orbitals hold 9.62 electrons, and dxy + dx²−y² − (dxz + dyz)/2 − dz² is +0.03, with z along the axis of Vzz. These counts move charge from anions to cations, so they compare only between sites with like neighbours, and to about 0.03 electron. A positive imbalance makes Vzz more positive, but uneven p orbitals, which aren't counted, often outweigh it.", "The isomer shift is against a source in Pt, from the density at the nucleus by a straight line that is fitted to the measured shifts of 12 sites. It misses those by nearly a fifth of their range, so the shift isn't given as a value.", "The remaining notes are on the crystal's structure and ground state.", "The crystal lies 88 meV per atom above another structure of this formula, one from Alexandria in space group Pnma."]}, "run_times": {"this_property": ["r²SCAN single point with electric field gradients (3 atoms, 19,773 k-points): 3.2 min on 4 vCPUs (Intel Xeon).", "r²SCAN single point with electric field gradients on a coarser k-mesh as a check (3 atoms, 8,000 k-points): 50 s on 4 vCPUs (Intel Xeon).", "r²SCAN single point (3 atoms, 4,608 k-points): 29 s on 4 vCPUs (Intel Xeon).", "Together these used 18 vCPU-minutes."]}}